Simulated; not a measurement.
{"formula": "Na2La2Ti3O10", "space_group": "I4/mmm", "property": "elastic stiffness", "method": {"name": "r²SCAN, from the stresses under strains of about 1% with the atoms relaxed, at 0 K", "program": "dft", "known_error": "In our tests of r²SCAN on semiconductors and insulators without moments, the bulk modulus was typically 6% from the measured one (167 crystals), and the shear modulus 4%, mostly too high (57)."}, "notes": ["The constants are the independent ones, in Voigt's notation, with x along a and y in the plane of a and b.", "The first three moduli are a polycrystal's, as Hill's means of Reuss's and Voigt's bounds, and they give the sound speeds and the Debye temperature. The hydrostatic bulk modulus is a single crystal's, in the limit of zero pressure. The minimum conductivity is Cahill's estimate of what vibrations alone would carry in the same solid fully disordered, at high temperature, and isn't the crystal's.", "An elastically stable crystal can still have unstable vibrations.", "The remaining notes are on the crystal's structure and ground state.", "The gap in r²SCAN is typically 20 to 30% too narrow, by our tests."], "values": {"bulk_modulus_GPa": 135, "shear_modulus_GPa": 67.4, "young_modulus_GPa": 173, "poisson_ratio": 0.29, "elastically_stable": true, "elastic_constants_GPa": {"C11": 283, "C12": 71.7, "C13": 89.2, "C33": 173, "C44": 50.0, "C66": 92.6}, "density_g_per_cm3": 4.94, "hydrostatic_bulk_modulus_GPa": 132, "bulk_modulus_bounds_GPa": [132, 138], "shear_modulus_bounds_GPa": [63.8, 71.1], "universal_anisotropy_index": 0.62, "bulk_over_shear_modulus": 2.0, "young_moduli_along_x_y_z_GPa": [234, 234, 129], "linear_compressibilities_along_x_y_z_per_TPa": [1.85, 1.85, 3.86], "longitudinal_sound_speed_km_per_s": 6.75, "transverse_sound_speed_km_per_s": 3.7, "mean_sound_speed_km_per_s": 4.12, "debye_temperature_K": 530, "minimum_lattice_thermal_conductivity_W_per_m_K": 1.5}, "structure": {"cell": {"a": 3.843, "c": 28.59}, "sites": [["Na", "4e", 0, 0, 0.2886], ["La", "4e", 0, 0, 0.4246], ["Ti", "2a", 0, 0, 0], ["Ti", "4e", 0, 0, 0.1485], ["O", "4c", 0, 0.5, 0], ["O", "4e", 0, 0, 0.0674], ["O", "4e", 0, 0, 0.2092], ["O", "8g", 0, 0.5, 0.134]], "relaxed_in": "r²SCAN", "starting_structure": "a measured one from the Crystallography Open Database"}, "ground_state": {"method": "r²SCAN", "program": "dft", "energy_above_hull_meV_per_atom": 6, "magnetic_order": "none"}, "run_times": {"this_property": ["r²SCAN relaxation in a fixed cell for the elastic constants, 4 runs (17 atoms, 81 k-points): from 13 s (6 steps) to 21 s (7 steps) on 16 vCPUs (AMD EPYC), summing to 68 s.", "r²SCAN relaxation in a fixed cell for the elastic constants (17 atoms, 81 k-points, 4 steps): 22 s on 4 vCPUs (AMD EPYC).", "Together these used 20 vCPU-minutes."]}}